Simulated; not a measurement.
{"formula": "LiCdZnF6", "space_group": "P4_2nm", "property": "electric field gradients and quadrupole couplings", "method": {"name": "r²SCAN", "program": "dft", "known_error": "In our tests on 74 crystals, none a known magnet or with a U, 83 quadrupole couplings lay typically 10% from the measured ones, but small ones can be far off, and in four salts with nearly degenerate d orbitals Fe's Mössbauer splittings were mostly 1.6 to 3 times too large."}, "notes": ["The gradients are for atoms at rest. Vzz is the tensor's principal value of largest size. A coupling is the size of eQVzz/h, for the isotope's tabulated quadrupole moment Q (Stone, IAEA, INDC(NDS)-0833, 2021). A site's number counts its element's sites in the structure's order.", "The gradients are those of the magnetic state, whose order, uneven filling of the orbitals or slight distortion can give a site a gradient or an asymmetry that the structure's symmetry forbids. Where it makes a site's atoms differ, the largest is given. An NQR line leaves out the hyperfine field of that order, which would split it.", "The remaining notes are on the crystal's structure and ground state.", "Without a U, r²SCAN can turn an insulating oxide or halide with moments into a metal.", "r²SCAN can give a metal moments that are too large, or that the real one lacks, and can choose the wrong order."], "caution": "Some of these results are doubtful; see the notes after them.", "structure": {"cell": {"a": 4.742, "c": 9.623}, "sites": [["Li", "2a", 0, 0, 0], ["Cd", "2a", 0, 0, 0.3358], ["Zn", "2a", 0, 0, 0.6655], ["F", "4c", 0.1829, 0.1829, 0.8285], ["F", "4c", 0.2021, 0.2021, 0.5158], ["F", "4c", 0.2129, 0.2129, 0.1628]], "relaxed_in": "r²SCAN", "starting_structure": "a calculated one from the Alexandria database"}, "values": {"sites": {"Li": {"Vzz_1e21_V_per_m2": -0.07, "asymmetry": 0.09, "isotope": "7Li", "quadrupole_coupling_size_MHz": 0.072, "highest_NQR_line_MHz": 0.036}, "Cd": {"Vzz_1e21_V_per_m2": 2.68, "asymmetry": 0.8}, "Zn": {"Vzz_1e21_V_per_m2": 3.72, "asymmetry": 0.08, "Vzz_axis": "at right angles to c (towards a neighbouring F)", "isotope": "67Zn", "quadrupole_coupling_size_MHz": 11.0, "highest_NQR_line_MHz": 3.29}, "F1": {"Vzz_1e21_V_per_m2": 13.1, "asymmetry": 0.45}, "F2": {"Vzz_1e21_V_per_m2": -9.44, "asymmetry": 0.51}, "F3": {"Vzz_1e21_V_per_m2": 15.0, "asymmetry": 0.42}}}, "ground_state": {"method": "r²SCAN", "program": "dft", "energy_above_hull_meV_per_atom": 46, "magnetic_order": "ferromagnetic", "kind_of_order_is_decided_in_this_method": false}, "notes_on_the_results": {"notes": ["Among the atoms of Zn, Vzz lies along 2 different directions.", "At Li, Cd, F1, F2 and F3, a coarser mesh of k-points may change the gradient by up to a quarter, or by 0.04 × 10²¹ V/m² where it is small.", "Where the asymmetry is near 1, Vzz's sign and axis say little.", "The remaining notes are on the crystal's structure and ground state.", "The magnetic order is undecided, since the lowest states are too close to rank with confidence."]}, "run_times": {"this_property": ["r²SCAN single point with electric field gradients, 2 runs (18 atoms, spin-polarised): 48 s (432 k-points) and 1.8 min (968 k-points) on 16 vCPUs (Intel Xeon)."]}}